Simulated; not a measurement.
{"formula": "Cs4OsO6", "space_group": "R-3c", "property": "Mössbauer parameters", "of": {"nucleus": "189Os"}, "method": {"name": "r²SCAN", "program": "dft", "known_error": "These runs use's own PAW data, which differ from the ground state's."}, "notes": ["The parameters are for atoms at rest. Velocities are for the γ ray of 36.2 keV. The coupling is eQVzz, for the ground level's tabulated quadrupole moment Q of +860 mb (Stone, IAEA, INDC(NDS)-0833, 2021).", "The isomer shift is against a source of ¹⁸⁹Ir, from the density at the nucleus by a straight line that is fitted to the measured shifts of 5 sites. So few sites, none of them in an alloy, make the known error itself unsure, and three of them are complex ions, which we calculated in salts of our own choice. We haven't compared this nucleus's calculated couplings with measured ones.", "Spin–orbit coupling is left out, which can move the gradients at and beside Os. In our tests it moved some heavy elements' by next to nothing, and Bi's in Bi₂Se₃ by over half.", "The remaining notes are on the crystal's structure and ground state.", "The gap in r²SCAN is typically 20 to 30% too narrow, by our tests.", "With spin–orbit coupling a gap in r²SCAN is usually too narrow, so it needn't be nearer the real one than the gap without."], "structure": {"cell": {"a": 10.968, "c": 14.227}, "sites": [["Cs", "6a", 0, 0, 0.25], ["Cs", "18e", 0.3603, 0, 0.25], ["Os", "6b", 0, 0, 0], ["O", "36f", 0.0116, 0.144, 0.4244]], "relaxed_in": "r²SCAN", "starting_structure": "a calculated one from the Alexandria database"}, "values": {"sites": {"Os": {"isomer_shift_mm_per_s": -2.62, "quadrupole_coupling_mm_per_s": -1.5, "Vzz_1e21_V_per_m2": -2.1, "asymmetry": 0, "Vzz_axis": "along c"}}}, "ground_state": {"method": "r²SCAN", "program": "dft", "energy_above_hull_meV_per_atom": 0, "magnetic_order": "none"}, "notes_on_the_results": {"notes": ["By Löwdin's projections in the DFT code, Os's d orbitals hold 5.37 electrons, and dxy + dx²−y² − (dxz + dyz)/2 − dz² is −0.02, with z along the axis of Vzz. These counts move charge from anions to cations, so they compare only between sites with like neighbours, and to about 0.03 electron. A positive imbalance makes Vzz more positive, but uneven p orbitals, which aren't counted, often outweigh it."]}, "run_times": {"this_property": ["r²SCAN single point with electric field gradients (22 atoms, 108 k-points): 35 s on 4 vCPUs (Intel Xeon).", "r²SCAN single point (22 atoms, 108 k-points): 26 s on 4 vCPUs (AMD EPYC).", "Together these used 4.1 vCPU-minutes."]}}